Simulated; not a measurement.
{"formula": "Ti2FeIn", "space_group": "P4/mmm", "property": "plasma frequency and Fermi velocity", "method": {"name": "r²SCAN", "program": "The DFT code and BoltzTraP2 26.3.1", "known_error": "In our tests on 28 metals, its plasma frequencies missed the measured ones by 13% in the median and were mostly too high, most of all in the magnets Fe and FeSn, at 1.7 and 2.6 times the measured."}, "notes": ["BoltzTraP2 interpolated the bands from 396 irreducible k-points. The sums over the Fermi surface are at 300 K, without spin–orbit coupling. The plasma frequency is Drude's, unscreened. All electrons are taken to have one mean free path λ, which isn't calculated. Correlations that make electrons heavier are left out.", "These are the figures of the magnetic order that is given, and can change much with that order.", "The remaining notes are on the crystal's structure and ground state.", "r²SCAN puts the magnetic metals Cr, Fe and Co too low in energy beside many of their compounds, so one that has been made can seem unstable, most of all where that element is among its competing phases.", "r²SCAN can give a metal moments that are too large, or that the real one lacks, and can choose the wrong order."], "caution": "The crystal's structure or ground state is in some doubt; see the notes after the results.", "structure": {"cell": {"a": 3.151, "c": 6.631}, "sites": [["Ti", "2g", 0, 0, 0.2074], ["Fe", "1c", 0.5, 0.5, 0], ["In", "1d", 0.5, 0.5, 0.5]], "relaxed_in": "r²SCAN", "starting_structure": "a calculated one from the Alexandria database"}, "values": {"plasma_frequency_eV": 3.08, "rms_fermi_velocity_1e5_m_per_s": 3.31, "resistivity_times_mean_free_path_1e-16_ohm_m2": 18.2, "lowest_plasma_frequency_eV": 2.34, "highest_plasma_frequency_eV": 3.39, "resistivity_times_mean_free_path_along_best_axis_1e-16_ohm_m2": 15.9, "resistivity_times_mean_free_path_along_worst_axis_1e-16_ohm_m2": 25.8}, "ground_state": {"method": "r²SCAN", "program": "dft", "energy_above_hull_meV_per_atom": 20, "magnetic_order": "antiferromagnetic"}, "notes_on_the_results": {"notes": ["The plasma frequency is 3.39 eV in the ab plane and 2.34 along c, with a root mean square of 3.08. On their own k-mesh, these sums have 0.55 states per eV and atom at the Fermi level.", "The resistivity times λ is 15.9 × 10⁻¹⁶ Ω m² in the ab plane and 25.8 along c, with a harmonic mean of 18.2.", "The remaining notes are on the crystal's structure and ground state.", "The crystal's relaxation moved far from the starting structure."]}, "run_times": {"this_property": ["r²SCAN single point with band energies, 5 runs (8 atoms, 1,734 k-points, spin-polarised): from 18 s (bands at 77 k-points) to 28 s (bands at 320 k-points) on 16 vCPUs (AMD EPYC), summing to 1.9 min.", "BoltzTraP2, band interpolation and Boltzmann transport, 3 runs (8 atoms, 14 bands): from 4 s (77 irreducible k-points) to 6 s (396 irreducible k-points) on 4 vCPUs (AMD EPYC), summing to 14 s.", "Together these used 32 vCPU-minutes."]}}